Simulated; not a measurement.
{"formula": "BiOI", "space_group": "P4/nmm", "property": "electric field gradients and quadrupole couplings", "method": {"name": "r²SCAN+rVV10", "program": "dft", "known_error": "In our tests on 74 crystals, 83 quadrupole couplings of various elements lay typically 10% from the measured ones, and within 25% four times in five, though small ones can be far off."}, "notes": ["The gradients are for atoms at rest. Vzz is the tensor's principal value of largest size. A coupling is the size of eQVzz/h, for the isotope's tabulated quadrupole moment Q (Stone, IAEA, INDC(NDS)-0833, 2021, and for Bi arXiv:2503.19488). The gradients are calculated with harder PAW data than usual, which can change the gradients at elements other than Bi by about a tenth.", "Spin–orbit coupling is left out, which can move the gradients at and beside Bi and I. In our tests it moved some heavy elements' by next to nothing, and Bi's in Bi₂Se₃ by over half.", "The remaining notes are on the crystal's structure and ground state.", "The gap in r²SCAN+rVV10 is typically 20 to 30% too narrow, by our tests.", "With spin–orbit coupling a gap in r²SCAN+rVV10 is usually too narrow, so it needn't be nearer the real one than the gap without."], "structure": {"origin_choice": 2, "cell": {"a": 3.99, "c": 9.239}, "sites": [["Bi", "2c", 0.25, 0.25, 0.1319], ["O", "2a", 0.75, 0.25, 0], ["I", "2c", 0.25, 0.25, 0.6689]], "relaxed_in": "r²SCAN+rVV10", "starting_structure": "a measured one from the Crystallography Open Database"}, "values": {"sites": {"Bi": {"Vzz_1e21_V_per_m2": -9.05, "asymmetry": 0.0, "Vzz_axis": "along c", "isotope": "209Bi", "quadrupole_coupling_size_MHz": 92.3, "highest_NQR_line_MHz": 15.4}, "O": {"Vzz_1e21_V_per_m2": -1.21, "asymmetry": 0.0, "isotope": "17O", "quadrupole_coupling_size_MHz": 0.747, "highest_NQR_line_MHz": 0.224}, "I": {"Vzz_1e21_V_per_m2": -1.83, "asymmetry": 0.0, "isotope": "127I", "quadrupole_coupling_size_MHz": 30.5, "highest_NQR_line_MHz": 9.16}}}, "ground_state": {"method": "r²SCAN+rVV10", "program": "dft", "energy_above_hull_meV_per_atom": 0, "magnetic_order": "none"}, "notes_on_the_results": {"notes": ["By Löwdin's projections, Bi's p orbital along the axis of Vzz holds 0.63 electrons, and the two across it 0.60 each on average. These counts move charge from anions to cations, so they compare only between sites with like neighbours, and to about 0.03 electron. In our tests an imbalance of under 0.2 electron followed the gradient poorly."]}, "run_times": {"this_property": ["r²SCAN+rVV10 single point with electric field gradients (6 atoms, 256 k-points, 800 eV cutoff): 18 s on 4 vCPUs (AMD EPYC).", "r²SCAN+rVV10 single point (6 atoms, 256 k-points): 8 s on 4 vCPUs (AMD EPYC).", "Together these used 1.7 vCPU-minutes."]}}